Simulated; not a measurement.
{"formula": "ScPd6Al", "space_group": "P4/mmm", "property": "plasma frequency and Fermi velocity", "method": {"name": "r²SCAN", "program": "The DFT code and BoltzTraP2 26.3.1", "known_error": "In our tests on 28 metals, its plasma frequencies missed the measured ones by 13% in the median and were mostly too high, most of all in the magnets Fe and FeSn, at 1.7 and 2.6 times the measured."}, "notes": ["BoltzTraP2 interpolated the bands from 2601 irreducible k-points. The sums over the Fermi surface are at 300 K, without spin–orbit coupling. The plasma frequency is Drude's, unscreened. All electrons are taken to have one mean free path λ, which isn't calculated. Correlations that make electrons heavier are left out."], "structure": {"cell": {"a": 3.935, "c": 7.798}, "sites": [["Sc", "1a", 0, 0, 0], ["Pd", "1c", 0.5, 0.5, 0], ["Pd", "1d", 0.5, 0.5, 0.5], ["Pd", "4i", 0, 0.5, 0.2591], ["Al", "1b", 0, 0, 0.5]], "relaxed_in": "r²SCAN", "starting_structure": "a calculated one from the Alexandria database"}, "values": {"plasma_frequency_eV": 4.14, "rms_fermi_velocity_1e5_m_per_s": 3.69, "resistivity_times_mean_free_path_1e-16_ohm_m2": 12.7, "lowest_plasma_frequency_eV": 3.95, "highest_plasma_frequency_eV": 4.23, "resistivity_times_mean_free_path_along_best_axis_1e-16_ohm_m2": 12.5, "resistivity_times_mean_free_path_along_worst_axis_1e-16_ohm_m2": 12.8}, "ground_state": {"method": "r²SCAN", "program": "dft", "energy_above_hull_meV_per_atom": 21, "magnetic_order": "none"}, "notes_on_the_results": {"notes": ["The plasma frequency is 4.23 eV in the ab plane and 3.95 along c, with a root mean square of 4.14. On their own k-mesh, these sums have 0.73 states per eV and atom at the Fermi level.", "The resistivity times λ is 12.8 × 10⁻¹⁶ Ω m² in the ab plane and 12.5 along c, with a harmonic mean of 12.7."]}, "run_times": {"this_property": ["r²SCAN single point with band energies, 2 runs (8 atoms, 384 k-points): 15 s (bands at 72 k-points) and 17 s (bands at 168 k-points) on 4 vCPUs (AMD EPYC).", "r²SCAN single point with band energies, 9 runs (8 atoms, 384 k-points): from 11 s (bands at 405 k-points) to 18 s (bands at 1,014 k-points) on 16 vCPUs (AMD EPYC), summing to 1.9 min.", "BoltzTraP2, band interpolation and Boltzmann transport, 5 runs (8 atoms, 7 bands): from 6 s (72 irreducible k-points) to 57 s (2,601 irreducible k-points) on 4 vCPUs (AMD EPYC), summing to 91 s.", "Together these used 39 vCPU-minutes."]}}